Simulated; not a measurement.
{"formula": "Mg2MnTi3S8", "space_group": "R-3m", "property": "electric field gradients and quadrupole couplings", "method": {"name": "r²SCAN", "program": "dft", "known_error": "In our tests on 74 crystals, none a known magnet or with a U, 83 quadrupole couplings lay typically 10% from the measured ones, but small ones can be far off, and in four salts with nearly degenerate d orbitals Fe's Mössbauer splittings were mostly 1.6 to 3 times too large."}, "notes": ["The gradients are for atoms at rest. Vzz is the tensor's principal value of largest size. A coupling is the size of eQVzz/h, for the isotope's tabulated quadrupole moment Q (Stone, IAEA, INDC(NDS)-0833, 2021). A site's number counts its element's sites in the structure's order.", "The gradients are those of the magnetic state, whose order, uneven filling of the orbitals or slight distortion can give a site a gradient or an asymmetry that the structure's symmetry forbids. Where it makes a site's atoms differ, the largest is given. An NQR line leaves out the hyperfine field of that order, which would split it.", "The remaining notes are on the crystal's structure and ground state.", "Without a U, r²SCAN can turn an insulating sulfide or selenide with moments into a metal, as r²SCAN did GaV₄S₈ in our tests, though most such metals had no gap in HSE06 either.", "r²SCAN can give a metal moments that are too large, or that the real one lacks, and can choose the wrong order."], "caution": "Some of these results are doubtful; see the notes after them.", "structure": {"cell": {"a": 7.261, "c": 18.287}, "sites": [["Mg", "6c", 0, 0, 0.3757], ["Mn", "3a", 0, 0, 0], ["Ti", "9d", 0.5, 0, 0.5], ["S", "6c", 0, 0, 0.2418], ["S", "18h", 0.1546, 0.8454, 0.0894]], "relaxed_in": "r²SCAN", "starting_structure": "a calculated one from the Alexandria database"}, "values": {"sites": {"Mg": {"Vzz_1e21_V_per_m2": 0.0}, "Mn": {"Vzz_1e21_V_per_m2": -1.32, "asymmetry": 0.0, "Vzz_axis": "along c", "isotope": "55Mn", "quadrupole_coupling_size_MHz": 10.6, "highest_NQR_line_MHz": 3.17}, "Ti": {"Vzz_1e21_V_per_m2": -1.78, "asymmetry": 0.78, "isotope": "49Ti", "quadrupole_coupling_size_MHz": 10.6, "highest_NQR_line_MHz": 2.13}, "S1": {"Vzz_1e21_V_per_m2": 0.02}, "S2": {"Vzz_1e21_V_per_m2": 0.46, "asymmetry": 0.33, "isotope": "33S", "quadrupole_coupling_size_MHz": 0.78, "highest_NQR_line_MHz": 0.397}}}, "ground_state": {"method": "r²SCAN", "program": "dft", "energy_above_hull_meV_per_atom": 67, "magnetic_order": "ferromagnetic", "kind_of_order_is_decided_in_this_method": false}, "notes_on_the_results": {"notes": ["By Löwdin's projections, Mn's d orbitals hold 5.33 electrons, and dxy + dx²−y² − (dxz + dyz)/2 − dz² is −0.03, with z along the axis of Vzz. These counts move charge from anions to cations, so they compare only between sites with like neighbours, and to about 0.03 electron. A positive imbalance makes Vzz more positive, but uneven p orbitals, which aren't counted, often outweigh it.", "At Mg, Vzz is under 0.005 in size, and is counted as zero.", "At Ti, S1 and S2, a coarser mesh of k-points may change the gradient by up to a quarter, or by 0.04 × 10²¹ V/m² where it is small.", "At S1 the asymmetry comes out as 0.00, and 33S's coupling and highest NQR line as 0.036 and 0.018 MHz. Only Vzz is given as a value, and it shows only that the gradient is near zero, since in a metal so small a one may be mostly the k-mesh's noise.", "The remaining notes are on the crystal's structure and ground state.", "The magnetic order is undecided, since the lowest states are too close to rank with confidence."]}, "run_times": {"this_property": ["r²SCAN single point with electric field gradients, 2 runs (14 atoms, spin-polarised): 23 s (7×7×7 k-mesh) and 47 s (9×9×9 k-mesh) on 16 vCPUs (AMD EPYC).", "r²SCAN single point (14 atoms, 400 k-points, spin-polarised): 33 s on 16 vCPUs (AMD EPYC).", "Together these used 27 vCPU-minutes."]}}